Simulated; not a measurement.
{"formula": "C22H4F8O2", "space_group": "P-1", "property": "electric field gradients and quadrupole couplings", "method": {"name": "r²SCAN+rVV10", "program": "dft", "known_error": "In our tests on 74 crystals, 83 quadrupole couplings of various elements lay typically 10% from the measured ones, and within 25% four times in five, though small ones can be far off."}, "notes": ["The gradients are for atoms at rest. Vzz is the tensor's principal value of largest size. A coupling is the size of eQVzz/h, for the isotope's tabulated quadrupole moment Q (Stone, IAEA, INDC(NDS)-0833, 2021). A site's number counts its element's sites in the structure's order.", "Our tests had no ²H. Where water or a CH₃, NH₃ or NH₄ group turns, a measured coupling is an average, and can be far smaller."], "caution": "The crystal's structure or ground state is in some doubt; see the notes after the results.", "structure": {"cell": {"a": 4.833, "b": 5.411, "c": 14.442, "alpha": 91.93, "beta": 92.01, "gamma": 101.18}, "sites": [["C", "2i", 0.0557, 0.0769, 0.2888], ["C", "2i", 0.0696, 0.1483, 0.8902], ["C", "2i", 0.1208, 0.7692, 0.1677], ["C", "2i", 0.1197, 0.1846, 0.379], ["C", "2i", 0.1362, 0.8416, 0.7728], ["C", "2i", 0.1861, 0.8743, 0.2581], ["C", "2i", 0.1982, 0.9496, 0.8601], ["C", "2i", 0.3064, 0.0949, 0.4373], ["C", "2i", 0.3657, 0.2097, 0.5321], ["C", "2i", 0.3735, 0.7853, 0.3191], ["C", "2i", 0.4337, 0.8922, 0.4072], ["H", "2i", 0.0209, 0.3369, 0.4034], ["H", "2i", 0.4738, 0.632, 0.2975], ["O", "2i", 0.2524, 0.3802, 0.5599], ["F", "2i", 0.1352, 0.2513, 0.9747], ["F", "2i", 0.2457, 0.5837, 0.1373], ["F", "2i", 0.2643, 0.6549, 0.7465], ["F", "2i", 0.379, 0.8684, 0.9173]], "relaxed_in": "r²SCAN+rVV10", "starting_structure": "a measured one from the Crystallography Open Database"}, "values": {"sites": {"C1": {"Vzz_1e21_V_per_m2": 2.0, "asymmetry": 0.39}, "C2": {"Vzz_1e21_V_per_m2": 3.97, "asymmetry": 0.6}, "C3": {"Vzz_1e21_V_per_m2": 4.15, "asymmetry": 0.63}, "C4": {"Vzz_1e21_V_per_m2": 3.52, "asymmetry": 0.36}, "C5": {"Vzz_1e21_V_per_m2": 4.14, "asymmetry": 0.66}, "C6": {"Vzz_1e21_V_per_m2": 2.02, "asymmetry": 0.39}, "C7": {"Vzz_1e21_V_per_m2": 4.0, "asymmetry": 0.59}, "C8": {"Vzz_1e21_V_per_m2": 2.56, "asymmetry": 0.26}, "C9": {"Vzz_1e21_V_per_m2": 4.43, "asymmetry": 0.15}, "C10": {"Vzz_1e21_V_per_m2": 3.41, "asymmetry": 0.27}, "C11": {"Vzz_1e21_V_per_m2": 2.57, "asymmetry": 0.25}, "H1": {"Vzz_1e21_V_per_m2": 2.67, "asymmetry": 0.03, "isotope": "2H", "quadrupole_coupling_size_MHz": 0.185, "highest_NQR_line_MHz": 0.14}, "H2": {"Vzz_1e21_V_per_m2": 2.83, "asymmetry": 0.03, "isotope": "2H", "quadrupole_coupling_size_MHz": 0.196, "highest_NQR_line_MHz": 0.149}, "O": {"Vzz_1e21_V_per_m2": -17.6, "asymmetry": 0.2, "Vzz_axis": "at 90° to its shortest bond (to C)", "isotope": "17O", "quadrupole_coupling_size_MHz": 10.9, "highest_NQR_line_MHz": 3.25}, "F1": {"Vzz_1e21_V_per_m2": 28.8, "asymmetry": 0.17}, "F2": {"Vzz_1e21_V_per_m2": 28.3, "asymmetry": 0.16}, "F3": {"Vzz_1e21_V_per_m2": 28.3, "asymmetry": 0.17}, "F4": {"Vzz_1e21_V_per_m2": 28.8, "asymmetry": 0.17}}}, "ground_state": {"method": "r²SCAN+rVV10", "program": "dft", "energy_above_hull_meV_per_atom": 296, "magnetic_order": "none"}, "notes_on_the_results": {"notes": ["By Löwdin's projections, O's p orbital along the axis of Vzz holds 1.85 electrons, and the two across it 1.44 each on average. These counts move charge from anions to cations, so they compare only between sites with like neighbours, and to about 0.03 electron. In our tests such counts followed large changes of a gradient, but not always those of about 10%.", "The remaining notes are on the crystal's structure and ground state.", "Its volume ends 7% smaller than in the measured structure from which it began. The calculation leaves out thermal and zero-point expansion.", "In our tests on crystals of molecules, so narrow a gap in r²SCAN+rVV10 was typically 25 to 40% narrower than HSE06's, which may itself be too narrow."]}, "run_times": {"this_property": ["r²SCAN+rVV10 single point with electric field gradients (36 atoms, 112 k-points): 15 s on 16 vCPUs (AMD EPYC).", "r²SCAN+rVV10 single point (36 atoms, 112 k-points): 26 s on 16 vCPUs (AMD EPYC).", "Together these used 11 vCPU-minutes."]}}